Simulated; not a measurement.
{"property": "core-level binding energies and their shifts (XPS)", "surface": "Ru(0001), with a quarter layer of O in hcp hollows (2×2)", "species": "O3 (ozone), after a reaction on the surface. It is split into O (bonded to the surface's Ru) and O2 (bonded to the surface's Ru). Within the adsorbate 1 O–O bond opened.", "structure_from": "r²SCAN+rVV10 in our DFT code relaxed it, after a search with a learned potential. That search was for the whole adsorbate and met this product on the way, so other products may lie lower, and the barrier to it wasn't calculated. In that functional it lies at -6.36 eV from the clean slab and the free adsorbate.", "series": ["Core levels of the products of the adsorption of oxidants on Ru(0001), with a quarter layer of O in hcp hollows (2×2), changing the oxidant", "Core levels of the products of the adsorption of O3 on metals with adsorbed O, changing the metal, with its usual cover of O", "Core levels of the products of the adsorption of O3 on the metals, nitrides and oxides that meet in selective deposition, changing the surface", "Core levels of the products of the adsorption of O3 on Ru(0001), changing how the surface is ended"], "slab": "The slab was cut from the bulk crystal, with 4 atomic layers. The lowest 2 are held at the bulk's places. Here its cell has 64 Ru and 7 O in all, on 1.01 nm², which makes 0.99 of the added species per nm².", "definition": "A binding energy is the energy that takes one electron out of that atom's core shell, with the other electrons relaxed and the nuclei held, as in the main line of an X-ray photoelectron spectrum (XPS). It counts from the Fermi level. For a shift from a gas, the clean face's work function is added. A shift is this line less the other, so that a positive one is a higher binding energy. Its initial-state part is the change in the depth of the shell's Kohn–Sham level without a hole, and its final-state part is the rest, which is negative where the hole is better screened. Satellites, multiplets and vibrations are left out.", "method": "Plane-wave PAW DFT in VASP 6.6.1, in r²SCAN, RPBE and PBEsol, all on that one structure, with a cutoff of 450 eV, real-space projectors, Gaussian smearing of 0.15 eV, a shifted 3×3 mesh, and the Coulomb kernel cut off across the vacuum. The PAW files are Ru and O. Each energy is the difference of two self-consistent total energies, with and without the hole (ΔSCF). The hole is spherical and has no spin, and the rest of the core is frozen. The runs have no spin. The electron goes to the Fermi level. Our own classical correction, for a charge and its mirror image with the calculated dipole, takes out the repulsion of the hole's periodic images. Charges are Bader's, from critic2, and count the hole's own. They're only a rough guide to a shift, since a hole makes its atom's basin swell, and the border between two atoms of one element moves easily. So a species' gain of Bader electrons overstates what the hole draws from the slab, most of all where its atom is bonded to the surface. A bond here is a distance within about 0.4 Å of the sum of two covalent radii.", "scale": "The calculation gives only differences, so each functional is made to match one measured line of each element, which no shift depends on: O 1s at 539.9 eV in H2O gas (as given by Ozaki et al., 2016); Ru 3d5/2 at 280 eV from the Fermi level in ruthenium (as given by the X-Ray Data Booklet).", "known_errors": "Our lab check was on faces of metals, clean and with atoms or small molecules. r²SCAN missed 19 measured shifts of the substrate's own top atoms by 0.07 eV on average, or 20% of their mean size (RPBE by 0.06 eV and PBEsol by 0.06 eV), and by 0.1 at most, and had the right sign in 15 of the 15 of 0.2 eV or more. It missed 34 binding energies by 0.20 eV on average, or 0.05% (RPBE by 0.26 eV and PBEsol by 0.27 eV), and by 0.7 at most. In a change of those from one species or surface to another it missed by 0.29 eV, or 23% of the changes' mean size. That met our own marks. On the molecules by which we chose the PAW files, r²SCAN's shifts differed on average from those of all-electron PySCF, whose whole core relaxes, by 0.03 eV for O (2%; 8 molecules; 0.05 eV in the final-state part alone) and 0.34 eV for Ru (5%; 3 molecules; 0.07 eV in the final-state part alone). In tests on Al, Cu or Ru, a line moved by 0.02 eV on average and 0.07 at most with the holes twice as far apart, at the same coverage (6 holes, in PBEsol); by 0.01 eV on average and 0.02 at most with a finer k-mesh (6 holes, in PBEsol); by 0.04 eV on average and 0.14 at most with a cutoff of 600 eV and exact projectors (6 holes, in r²SCAN). At the top of a tall species the holes' distance moved one by 0.11 eV. No thicker slab of a metal was tested. No shift of a surface species from a free molecule was checked against measurements, and such a one also has the error of the face's vacuum level. The lines are for this coverage, and include the field of the species in the other cells. In three PBEsol tests outside metals, a quarter of the coverage moved a line by 0.14 to 0.37 eV, or 14 to 27% of the species' change to the vacuum level. A line also depends on its structure: bonds 0.02 Å shorter moved one molecule's Hf 4f by 0.22 eV.", "substrate": {"about": "Its own lines are of a hole in a supercell of 96 atoms of the bulk crystal, at the slab's calculated lattice. The scales' crystals have lattices of their own, so even a pure metal's line can differ a little from the one that sets its scale.", "binding_energy_eV": {"Ru 3d5/2": {"r²SCAN": 279.99, "RPBE": 280.0, "PBEsol": 279.99}}, "clean_face's_work_function_eV": {"r²SCAN": 5.21, "RPBE": 5.02, "PBEsol": 5.3}, "work_function_with_the_species_in_r²SCAN_eV": 5.74}, "lines": [{"line": "O 1s", "atom": "O1", "which_is": "O, bonded to 3 Ru of the surface", "atoms_like_it_with_itself": 1, "bond_lengths_ang": {"surface Ru": [1.95, 2.0, 2.01]}, "height_over_the_clean_face's_outermost_heavy_atom_ang": 0.1, "binding_energy_eV": {"r²SCAN": 530.0, "RPBE": 530.13, "PBEsol": 530.36}, "shifts": [{"from": "free O3's O bonded to O", "eV": {"r²SCAN": -6.54, "RPBE": -6.42, "PBEsol": -6.11}, "initial-state_part_in_r²SCAN_eV": -1.32, "final-state_part_in_r²SCAN_eV": -5.22}], "in_r²SCAN": {"bader_charge_without_and_with_the_hole_e": [-0.79, -0.62], "species'_gain_of_bader_electrons_with_the_hole": 0.83, "correction_for_the_hole's_images_already_included_eV": 0.0}}, {"line": "O 1s", "atom": "O2", "which_is": "O in O2, bonded to O, and to 2 Ru of the surface", "atoms_like_it_with_itself": 1, "bond_lengths_ang": {"O": [1.43], "surface Ru": [2.09, 2.1]}, "height_over_the_clean_face's_outermost_heavy_atom_ang": 0.5, "binding_energy_eV": {"r²SCAN": 531.17, "RPBE": 531.29, "PBEsol": 531.5}, "shifts": [{"from": "free O3's O bonded to O", "eV": {"r²SCAN": -5.36, "RPBE": -5.27, "PBEsol": -4.97}, "initial-state_part_in_r²SCAN_eV": -0.28, "final-state_part_in_r²SCAN_eV": -5.08}], "in_r²SCAN": {"bader_charge_without_and_with_the_hole_e": [-0.42, -0.35], "species'_gain_of_bader_electrons_with_the_hole": 0.85, "correction_for_the_hole's_images_already_included_eV": 0.0}}, {"line": "O 1s", "atom": "O3", "which_is": "O in O2, bonded to O, and to Ru of the surface", "atoms_like_it_with_itself": 1, "bond_lengths_ang": {"O": [1.43], "surface Ru": [1.97]}, "height_over_the_clean_face's_outermost_heavy_atom_ang": 0.7, "binding_energy_eV": {"r²SCAN": 530.38, "RPBE": 530.47, "PBEsol": 530.64}, "shifts": [{"from": "free O3's O bonded to O", "eV": {"r²SCAN": -6.16, "RPBE": -6.09, "PBEsol": -5.83}, "initial-state_part_in_r²SCAN_eV": -1.19, "final-state_part_in_r²SCAN_eV": -4.97}], "in_r²SCAN": {"bader_charge_without_and_with_the_hole_e": [-0.39, -0.31], "species'_gain_of_bader_electrons_with_the_hole": 0.83, "correction_for_the_hole's_images_already_included_eV": 0.0}}, {"line": "Ru 3d5/2", "atom": "Ru4", "which_is": "surface Ru bonded to O and 9 Ru, and to O of the species", "atoms_like_it_with_itself": 4, "bond_lengths_ang": {"O": [2.03], "Ru": "2.56 to 2.87", "species O": [2.1]}, "height_over_the_clean_face's_outermost_heavy_atom_ang": -1.1, "binding_energy_eV": {"r²SCAN": 280.3, "RPBE": 280.27, "PBEsol": 280.27}, "shifts": [{"from": "the substrate's own line", "eV": {"r²SCAN": 0.3, "RPBE": 0.28, "PBEsol": 0.28}, "initial-state_part_in_r²SCAN_eV": 0.34, "final-state_part_in_r²SCAN_eV": -0.04}], "in_r²SCAN": {"bader_charge_without_and_with_the_hole_e": [0.41, 0.08], "range_of_the_like_atoms'_initial-state_shifts_from_this_one_eV": [-0.02, 0.08], "correction_for_the_hole's_images_already_included_eV": 0.0}}, {"line": "Ru 3d5/2", "atom": "Ru5", "which_is": "surface Ru bonded to 9 Ru, and to O of the species", "atoms_like_it_with_itself": 2, "bond_lengths_ang": {"Ru": "2.57 to 2.73", "species O": [1.97]}, "height_over_the_clean_face's_outermost_heavy_atom_ang": -1.2, "binding_energy_eV": {"r²SCAN": 279.85, "RPBE": 279.87, "PBEsol": 279.87}, "shifts": [{"from": "the substrate's own line", "eV": {"r²SCAN": -0.14, "RPBE": -0.13, "PBEsol": -0.12}, "initial-state_part_in_r²SCAN_eV": -0.1, "final-state_part_in_r²SCAN_eV": -0.04}], "in_r²SCAN": {"bader_charge_without_and_with_the_hole_e": [0.26, -0.06], "range_of_the_like_atoms'_initial-state_shifts_from_this_one_eV": [0.0, 0.13], "correction_for_the_hole's_images_already_included_eV": 0.0}}], "agreement_of_the_functionals": {"shifts_whose_sign_they_agree_on": 5, "shifts_whose_sign_they_disagree_on": 0, "their_mean_span": "0.24 eV, or 6% of the shifts' mean size"}, "clean_face's_top_atoms'_binding_energies_in_r²SCAN_eV": ["O bonded to 3 Ru, 0.0 Å deep: 530.12", "Ru bonded to O and 9 Ru, 1.1 Å deep: 280.10", "Ru bonded to 9 Ru, 1.2 Å deep: 279.49", "Ru bonded to 12 Ru, 3.2 Å deep: 280.20"], "structure": {"about": "In Å, with z along the outward normal. The atoms with lines are numbered, and the rest of the species and the slab's nearest atoms follow.", "cell_ang": [[10.788, 0.0, 0.0], [-5.394, 9.343, 0.0], [0.0, 0.0, 19.0]], "atoms": ["O1 0.00 0.00 0.00", "O2 -3.18 4.95 0.44", "O3 -1.94 4.24 0.58", "Ru4 -2.86 6.25 -1.18", "Ru5 -1.43 3.93 -1.30", "Ru 1.29 -0.75 -1.26", "Ru -0.14 1.61 -1.19", "Ru -1.47 -0.69 -1.19", "O -1.37 7.09 -0.11", "Ru -4.13 4.02 -1.18", "Ru -1.43 2.35 -3.33", "Ru -0.07 4.72 -3.34", "Ru -5.45 6.22 -1.28", "Ru -2.81 4.73 -3.35", "Ru -4.11 7.04 -3.32", "Ru 1.27 4.03 -1.25", "Ru -2.73 1.55 -1.26", "Ru 0.01 6.24 -1.25", "Ru -1.44 7.05 -3.38", "O 1.34 2.45 -0.08", "O -6.85 6.95 -0.07", "Ru -1.44 8.70 -1.24", "O -4.14 2.30 -0.10", "Ru -0.11 0.06 -3.36", "Ru -2.68 10.92 -1.24"]}, "run_times": ["the ground state of a slab in VASP, in PBEsol and then RPBE and then r²SCAN (71 atoms): 2,507 s on 16 vCPUs (AMD EPYC).", "a core hole of a slab in VASP, in PBEsol and then RPBE and then r²SCAN, 5 runs (71 atoms): 1,353 to 1,909 s each on 16 vCPUs (AMD EPYC, Intel Xeon)."]}